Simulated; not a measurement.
{"formula": "YBi2O4Cl", "space_group": "P4/mmm", "property": "lattice thermal conductivity", "of": {"temperature_K": 300}, "method": {"name": "the phonons' Boltzmann equation with three-phonon, four-phonon and isotope scattering, and wave-like tunnelling between branches, on forces from r²SCAN", "program": "The DFT code, phono3py 4.13 and FourPhonon 1.3, with our own scripts for the force constants", "known_error": "In our test of r²SCAN near 300 K on 44 crystals that are bonded in three dimensions, it lay typically 13% above single crystals' measured values and 50% above polycrystals', and one in ten was off by a factor of 2."}, "notes": ["The conductivity is a mean over directions, for the perfect lattice as it is at 0 K, whether or not that survives to this temperature.", "The force constants were fitted to the forces in 90 randomly displaced supercells, with Born charges found by perturbation theory with r²SCAN.", "The strongest bonds set the cubic forces' share, which says little of a loosely held atom.", "The carriers' medians are weighted by the heat that each mode carries, and that of the free path needn't be the product of the other two. These medians follow whichever modes still carry the heat, so more scattering can raise them.", "The carriers' speed along a direction is only its part that way, and the figures that name no direction are of the mean.", "Branches are counted from the lowest at each wavevector.", "The phonons' mesh has 1,183 wavevectors, and a listed mode's share of the heat is that of all its equivalent wavevectors together. The modes nearest Γ also stand for the longer waves that the mesh misses, so their shares, and those of the lowest frequencies, depend on the mesh.", "Tunnelling between branches is in the conductivity, and is left out of the shares of the heat and of the medians.", "The grains' walls are taken to scatter every phonon. The values by axis within one grain have the bulk crystal's tunnelling.", "Wavevectors q are in the reciprocal axes of the conventional cell.", "The vibrations are calculated without spin–orbit coupling, which can shift them with such heavy atoms.", "The remaining notes are on the crystal's structure and ground state.", "The gap in r²SCAN is typically 20 to 30% too narrow, by our tests.", "With spin–orbit coupling a gap in r²SCAN is usually too narrow, so it needn't be nearer the real one than the gap without."], "caution": "Some of these results are doubtful; see the notes after them.", "values": {"conductivity_W_per_m_K": 7.5, "conductivity_by_axis_W_per_m_K": {"a": 11, "b": 11, "c": 1.3}, "isotopically_pure_conductivity_W_per_m_K": 7.5, "conductivity_in_100_nm_grains_W_per_m_K": 5.5, "conductivity_by_axis_within_one_100_nm_grain_W_per_m_K": {"a": 7.8, "b": 7.8, "c": 0.91}, "frequency_below_which_heat_is_carried_in_100_nm_grains_cm-1": {"50%": 76, "90%": 327}, "percent_of_heat_by_the_lowest_three_branches_in_100_nm_grains": 58, "lattice_thermal_diffusivity_mm2_per_s": 3.5, "isochoric_heat_capacity_MJ_per_m3_K": 2.11, "heat_carriers": {"median_free_path_nm": 28, "median_speed_km_per_s": 2.3, "median_lifetime_ps": 13, "percent_of_heat_capacity_that_carries_half_the_heat": 3.4}, "heat_carriers_along_the_best_direction": {"median_speed_km_per_s": 2.1, "median_lifetime_ps": 12, "percent_of_heat_capacity_that_carries_half_the_heat": 2.1}, "heat_carriers_along_the_worst_direction": {"median_speed_km_per_s": 1.3, "median_lifetime_ps": 25, "percent_of_heat_capacity_that_carries_half_the_heat": 0.29}, "frequency_below_which_heat_is_carried_cm-1": {"50%": 65, "90%": 297}, "percent_of_heat_by_frequency_cm-1": {"0 to 50": 35, "50 to 100": 41, "100 to 150": 6, "150 to 200": 4, "200 to 250": 1, "250 to 300": 2, "300 to 350": 5, "350 to 400": 3, "over 400": 3}, "percent_of_heat_by_branch": {"1": 20, "2": 27, "3": 20, "4": 7, "5": 5, "6": 1, "7 to 24": 20}, "modes_that_carry_the_most_heat": [{"branch": 2, "at": "q = (1/13, 0, 0)", "equivalent_wavevectors": 4, "frequency_cm-1": 22, "speed_km_per_s": 3.2, "lifetime_ps": 100, "percent_of_heat": 3.1}, {"branch": 3, "at": "q = (1/13, 0, 0)", "equivalent_wavevectors": 4, "frequency_cm-1": 32, "speed_km_per_s": 4.7, "lifetime_ps": 43, "percent_of_heat": 2.8}, {"branch": 3, "at": "q = (1/13, 0, 1/7)", "equivalent_wavevectors": 8, "frequency_cm-1": 34, "speed_km_per_s": 4.3, "lifetime_ps": 28, "percent_of_heat": 2.3}, {"branch": 3, "at": "q = (1/13, 1/13, 1/7)", "equivalent_wavevectors": 8, "frequency_cm-1": 50, "speed_km_per_s": 4.5, "lifetime_ps": 23, "percent_of_heat": 1.9}, {"branch": 2, "at": "q = (2/13, 1/13, 1/7)", "equivalent_wavevectors": 16, "frequency_cm-1": 39, "speed_km_per_s": 2.8, "lifetime_ps": 35, "percent_of_heat": 1.8}, {"branch": 2, "at": "q = (1/13, 0, 1/7)", "equivalent_wavevectors": 8, "frequency_cm-1": 24, "speed_km_per_s": 3.0, "lifetime_ps": 39, "percent_of_heat": 1.6}, {"branch": 3, "at": "q = (1/13, 1/13, 0)", "equivalent_wavevectors": 4, "frequency_cm-1": 50, "speed_km_per_s": 4.8, "lifetime_ps": 29, "percent_of_heat": 1.6}, {"branch": 2, "at": "q = (2/13, 1/13, 0)", "equivalent_wavevectors": 8, "frequency_cm-1": 39, "speed_km_per_s": 2.9, "lifetime_ps": 42, "percent_of_heat": 1.2}], "heat_capacity_weighted_anharmonic_linewidth_percent_of_frequency": 2.7, "cubic_forces_at_classical_thermal_displacements_percent_of_harmonic": 15, "four_phonon_percent_of_heat_carrying_phonons_scattering": 9, "tunnelling_percent_of_conductivity": 4}, "structure": {"cell": {"a": 3.86, "c": 8.981}, "sites": [["Y", "1a", 0, 0, 0], ["Bi", "2h", 0.5, 0.5, 0.2773], ["O", "4i", 0, 0.5, 0.1538], ["Cl", "1b", 0, 0, 0.5]], "relaxed_in": "r²SCAN", "starting_structure": "a measured one from the Crystallography Open Database"}, "ground_state": {"method": "r²SCAN", "program": "dft", "energy_above_hull_meV_per_atom": 0, "magnetic_order": "none"}, "notes_on_the_results": {"notes": ["The conductivity would be 13% higher without four-phonon scattering, and unchanged in the relaxation-time approximation.", "Our own correction for the longest sound waves, which phono3py's mesh samples poorly, gives 7% of the conductivity.", "Tunnelling isn't calculated again for the mean values without four-phonon scattering, with one isotope of each element and in grains, but is held at 0.27 W/(m K).", "By the fitted force constants, the lowest optical mode at Γ is 57 cm⁻¹, moving the atoms mostly perpendicular to c, with 96% of its kinetic energy on Bi; and the lowest mode of the waves that double the cell, at Z, is 22 cm⁻¹, moving the atoms mostly perpendicular to c, with 77% of its kinetic energy on Bi and 14% on Y. Under 40 cm⁻¹ the fit can be off by tens of cm⁻¹, and can hide a weak instability.", "A separate calculation of its harmonic spectrum, by frozen waves, found no imaginary mode at its own wavevectors."]}, "run_times": {"this_property": ["Drawing of randomly displaced supercells: 1 s on 4 vCPUs (AMD EPYC).", "r²SCAN single point, 80 runs: from 13 s (24 atoms, 12 k-points) to 35 s (40 atoms, 10 k-points) on 4 vCPUs (AMD EPYC), summing to 33 min.", "r²SCAN single point, 14 runs: from 12 s (24 atoms, 45 k-points) to 42 s (40 atoms, 3×3×3 k-mesh) on 16 vCPUs (AMD EPYC), summing to 4.0 min.", "r²SCAN DFPT permittivity and Born charges with their ground state (8 atoms, 100 k-points, further k-points of its own for the field's response): 29 s on 4 vCPUs (AMD EPYC).", "phono3py and FourPhonon, phonon Boltzmann transport with three-phonon scattering and randomly sampled four-phonon processes, after a fit of force constants to given forces (8 atoms, 1,183 three-phonon q-points): 2.3 min on 16 vCPUs (Intel Xeon).", "Together these used 3.9 vCPU-hours."]}}